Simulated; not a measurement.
{"formula": "Rb2CrCl4F2", "space_group": "Fmmm", "property": "magnetocrystalline anisotropy and orbital moments", "method": {"name": "r²SCAN with spin–orbit coupling, in the projected form, by second variation", "program": "dft", "known_error": "Our tests hardly cover such a crystal, and so don't give its error. r²SCAN has no unique form for spins that can tilt. On 60 random magnets with small cells, in the DFT code but with older PAW data and coarser k-meshes, the spin–orbit part in its multicollinear form, which we trust less, differed from the projected form's by a median of 21%, and had the other sign for 6. In the projected form, second variation came within 10% of self-consistent runs for 56 of the 58 of those that had both."}, "notes": ["Spin–orbit coupling is added to the collinear state by second variation. In r²SCAN the spin moments within atomic spheres are Cr ±1.60 μB. This calculation leaves out the U, so its moments and gap differ from the ground state's. Without spin–orbit coupling, and on a rough k-mesh, the gap is about 0.6 eV.", "An element's sites are numbered as they come in the structure.", "The remaining notes are on the crystal's structure and ground state.", "In our tests on five chlorides and bromides, the gap in r²SCAN with a U was up to 1.5 eV too narrow. We have tested no fluoride, whose gap may be several eV too narrow.", "r²SCAN+U+rVV10 can choose the wrong magnetic order, or give one to a crystal that really has none.", "With a U, an order of the d orbitals can distort a crystal far more than it really does."], "caution": "Some of these results are doubtful; see the notes after them.", "structure": {"cell": {"a": 9.186, "b": 9.557, "c": 9.865}, "sites": [["Rb", "8f", 0.25, 0.25, 0.25], ["Cr", "4a", 0, 0, 0], ["Cl", "8h", 0, 0.2407, 0], ["Cl", "8i", 0, 0, 0.2364], ["F", "8g", 0.1947, 0, 0]], "relaxed_in": "r²SCAN+U+rVV10 (U = 1 eV on Cr)", "starting_structure": "a calculated one, made by putting other elements into a structure from the Materials Project or the Crystallography Open Database and relaxing it with the learned potential PET-OMat"}, "values": {"anisotropy_constant_MJ_per_m3": 0.035, "anisotropy_energy_meV_per_magnetic_atom": 0.047, "easy_axis": "a", "hard_axis": "c", "direction_is_clear_of_the_known_error": false, "orbital_moments_μB": {"spins along a": {"Cr": -0.033, "Cl1": 0.0}, "spins along b": {"Cr": -0.034, "Cl1": 0.003}}}, "ground_state": {"method": "r²SCAN+U+rVV10", "program": "dft", "energy_above_hull_meV_per_atom": 75, "magnetic_order": "antiferromagnetic"}, "notes_on_the_results": {"notes": ["In the calculated order, spins are parallel out to 6.63 Å, and opposed in all of the Cr–Cr pairs at 6.74 Å and in all at 6.87 Å. The real crystal's pattern can be another.", "These values may be far off, even in sign, since it is an insulator whose Cr has 2 of one spin's d orbitals, and none of the other's, over 80% full.", "The easiest direction comes out as a. Spins along b cost 0.047 meV per magnetic atom more, and along c, the hardest, 0.393. The barrier between the first two is K = 0.0348 MJ/m³. K is less than semilocal functionals usually miss by in an insulator, so which direction is easier isn't settled.", "In meV per magnetic atom, the energy along b less that along a is made of +0.040 from spin–orbit coupling in second variation and +0.007 from the dipolar fields between the atoms (without a sample's shape). Half the change in each element's spin–orbit energy is Rb −0.002, Cr +0.038, Cl −0.053, F +0.057. That splits what two elements cause together equally between them, and would add up to the first part if second order were exact.", "Orbital moments are means over a site's atoms, projected on orthogonalised (Löwdin) atomic orbitals, in second variation, and positive where parallel to the atom's spin.", "The dipolar part is summed over the spin density of the run without spin–orbit coupling. It leaves out each atom's field on itself, taking an atom to be all the points that lie nearest to it. With touching spheres as the atoms, it would be −0.002 meV per magnetic atom, in place of +0.007.", "In its projected form, r²SCAN sees the spin density only along the direction that is being tested, so a tilt of the spins away from that direction has no exchange field.", "The finest k-mesh has 256 points, with a smearing of 0.05 eV. The directions are compared by their free energies at that smearing. The PAW data and the cutoff, of 627 eV, are the defaults of the DFT code.", "The anisotropy is for 0 K, and includes the dipolar energy. We haven't tested the orbital moments against measurements. The anisotropy belongs to the distorted crystal, and can be quite different in space group I4/mmm, with which the relaxation began.", "The remaining notes are on the crystal's structure and ground state.", "The crystal's relaxation began in space group I4/mmm with 9 atoms in the primitive cell, and didn't keep that symmetry."]}, "run_times": {"this_property": ["r²SCAN single point (18 atoms, 32 k-points, spin-polarised): 17 s on 4 vCPUs (Intel Xeon).", "NumPy and SciPy, dipolar sum over the spin density: 15 s on 4 vCPUs (Intel Xeon).", "r²SCAN single point with force-theorem magnetic anisotropy, continued from the converged state, 2 runs (18 atoms, 32 k-points, spin-polarised): 82 s and 3.0 min (256-point k-mesh for the non-self-consistent bands) on 4 vCPUs (Intel Xeon).", "Together these used 19 vCPU-minutes."]}}